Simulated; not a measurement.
{"film": "amorphous In–Sn oxide (In:Sn = 5:1)", "defect": "a proton", "series": "Protons in whole cells of amorphous oxides, from film to film", "method": "Plane-wave PAW DFT in our DFT code, at the one k-point (¼, ¼, ¼) and at the film's own fixed lattice. r²SCAN found the structures, with the middle of a smooth cutoff at 330 eV in the searches and then at 540 eV. HSE06, DD-PBE0 and HISS are single points at those structures, at 510 eV. DD-PBE0 has 1/ε∞ = 0.242 of exact exchange, by the film's calculated ε∞, and HISS is a double range-separated hybrid. An even number of electrons was relaxed without spin, and then tested for a lower magnetic state in r²SCAN, but not in the hybrids. \"HSE06, relaxed\" has each structure converged again in HSE06. The search alone was at the k-point (½, ½, ½). A site is named by the metals about its O in the perfect film. The proton was relaxed from three starts on every O, and from more on the lower ones, with no anneal of the film. The hydride was relaxed in holes throughout the cell, and again about the lowest. A minimum or a hop wasn't kept if its atoms that move over 0.5 Å are 20 or more, and form a chain across the cell, and so join their own images. A glass can relax for good when it's disturbed. So at low or limiting minima the defect was undone and the film relaxed, and any gain of over 0.05 eV was added back there, and at each minimum that is nearer to that film than to the first. That test can miss a gain, so a low site may still owe some of its depth to one. It can also find a gain that a form hadn't taken, which puts that form too high. H⁻ was also searched at a few single sites of the same cell, at (¼, ¼, ¼) and with its hops. The lowest of those forms count too where, after tests for a chain and for a gain, they lie clearly under the others in r²SCAN or in a hybrid's single point. At −1, H was also searched throughout the cell as a hydroxyl beside two electrons that metals trap, mostly by drawing two metals together as the O between them made way, or by making room for a lone pair on any Sn, Sb or Ge. That search was at (¼, ¼, ¼), and passed over any form whose undoing left the glass itself lower. Each such form has its own correction for images. It had no hops, so how fast it arises is unknown. Hops between those minima were then tried in rounds, the likeliest to carry the flow first, by nudged elastic bands or from guessed saddles, and each saddle was converged and relaxed down both sides. It gets the lesser of their gains, and lies no lower than either. A converged elastic band also joins its own ends, at its top, and a low one that failed to was run longer, with twice the images. A band can step over a narrow saddle or a gain, or pass through a minimum or a hop that spans the cell, and so may join its ends too low. The search paired only minima whose O lie within 3.5 Å in the perfect film, and tried at most two hops between two O. But the film can shift two O together, so a last stage also allowed pairs whose O lie further apart, and any hop that was guessed to be low. It tried those that were likely to lower the way across, in up to six rounds. The long-range barrier is the top of the lowest way that was found from a site to its own periodic image, over the cell's lowest site, without the zero-point energy. The diffusivity D is that of one defect in equilibrium on the whole periodic network, as the mean of three axes. The search aims at the lowest way in any direction, so D is often that of one channel, which repeats from cell to cell. Rates are from harmonic transition-state theory with quantum modes and no thermal expansion, times Skodje and Truhlar's tunnelling factor for a parabolic barrier. A prefactor is one saddle's rate divided by exp(−barrier/kT), so it includes the zero-point energy, which the barrier leaves out. Every method's rate has r²SCAN's prefactor, in which any other mode within 15 cm⁻¹ of zero counts as 15. The modes are the whole cell's, at the search's settings. A site's share of the time includes its vibrations' free energy, and a rate from the lowest site counts only for that site's share. Only the sites and saddles that matter most were converged at 540 eV, and have their own hybrids and modes. The rest keep the search's energies, moved as those moved on average, though a hybrid can reorder them by a few tenths of an eV. A step's free energy is never taken as lower than that of either end. Where unconverged minima more than halved D in that way, the weightiest were converged too. A missed hop would make D too low, and a missed deeper site too high. A real film also has rarer and deeper sites than one cell, and other defects that trap, so fewer defects should move more slowly there. A formation energy has the Fermi level at the same method's conduction edge, with the atoms at rest, counts O from ½O₂ and H from ½H₂, and has Kumagai and Oba's correction for a charge's images, as the mean over the cell's converged structures at that charge. The level is the Fermi level at which the lowest forms that were found at the two charges tie, wherever they lie in the cell. It's counted from that edge, so one in the gap is negative. D at the edge is for the Fermi level at the conduction edge, if the proton freely becomes the cell's lowest hydride or, where that was searched, its lowest hydroxyl beside two trapped electrons, which are assumed not to move. It counts H's own three modes in each. A hydride can in fact hop, which may raise it by several decades where the (+1/−1) level is in the gap, while a lower form at −1 would lower it. A metal counts as bonded to O and to H within 2.65 and 2.45 Å for In and 2.6 and 2.35 Å for Sn. A bond to O is broken or made if it passes that by 0.15 Å on both sides.", "film's_making": "The film is modelled by 6 cubic and periodic cells of 155 atoms, with no surface and no hydrogen of their own. They're fully oxidised (In at +3, Sn at +4), so no cation dopes them, and they have no carriers. A learned potential cooled each from a melt, at 30 K/ps from 1,900 to 700 K, at no pressure. Its cations began mixed at random, and cells so small can't show whether they would separate. 3 more of this film's cells were dropped for beginning to crystallise. r²SCAN relaxed the cells to zero pressure, though a cube keeps a shear stress, mostly of 1 to 2 GPa, and aged them: it put a vacancy (neutral, and +2) or a proton at each O, or a hydride beside each metal atom, relaxed, undid that and relaxed again, and kept forms that were over 0.04 eV lower with no O–O or metal–metal bond. A wider search can still find lower ones. A sputtered or ALD film isn't made so, and its structure may differ.", "known_errors": "The following tests are of the same methods in amorphous In–Ga–Zn oxides, and not in this film. In six cells of different compositions, r²SCAN's search went on with more starts at every O and about 70% more hops, but within its limits on which minima it pairs. That moved the barrier by at most 0.04 eV (3%), and D at 300 °C by at most 0.4 of a decade. An anneal by a learned potential, of 32 ps at up to 900 K, then led to a deeper site in two, by 0.12 and 0.18 eV (9 and 15% of the barrier, and about a decade in D), or in all six, by up to 0.5, if changes that span the cell count. In 14 cells the lowest site and the two weightiest saddles were converged again in a cell eight times as large, in r²SCAN at the lower cutoff and with no new search. The heights of 27 saddles moved by 0.12 eV (root mean square; 9% of the mean barrier), and by up to 0.3, while 1 didn't converge. None of those cells was of lowered density. Some of a site's depth in a hybrid may be a gain of the film's that r²SCAN lacks. The remaining tests were of single hops in such films. At the full cutoff and with opposite finite differences, 12 hops' r²SCAN prefactors moved by 0.08 of a decade (root mean square; 20%), but the harmonic approximation itself wasn't tested. At the same structures, 31 r²SCAN barriers differed in VASP by 0.05 eV (root mean square; 6%). Against the RPA at the same structures, 36 barriers of defects with H were on average 12% lower in r²SCAN, and 7 to 8% in HSE06 and DD-PBE0, while HISS's scattered by 12%. For 24 of bare vacancies, the root mean square difference was 5% in HSE06 and DD-PBE0, 10% in r²SCAN and 14% in HISS.", "lab_check": "Nothing that this method gives for defects in this film has been checked against measurements. Against six measured amorphous oxides with Sn or Mg, HSE06's gaps were on average 31% too narrow, and HISS's and DD-PBE0's 12 and 15% off (root mean squares). What follows is of the same method in oxides of In, Ga and Zn alone. For H⁺ in crystalline In₂O₃, HSE06's diffusivity at 450 °C was 6 times the measured one, within our bar of 30 times, but its activation energy was 44% (0.21 eV) too high, which misses our bar of 25%. In amorphous InGaZnO₄, HSE06's diffusivity (a geometric mean of eight cells) was off from four measured ones by a factor of 12 (from the logarithms' root mean square), within the bar of 30, being about 12 times too low at 100 °C and 19 times too high at 400. Its activation energy was 54% (0.44 eV) over the slope through those four, which misses the bar of 25%, and the other methods' were 46 to 68% over. The search was widened after the first comparison, in which HSE06 had a factor of 14 and 61%. The four are from one study, by way of a later paper's figure, of films rich in H whose ratio we took to be 1:1:1, and don't lie on one line: deuterium's slope up to 200 °C is 0.89 eV, and H's from 300 °C is 1.29. In crystalline ZnO, where we set no bar as measured slopes disagree, HSE06's diffusivity at 300 °C was about 85 times two measured ones, which traps may lower. Models of films' anneals and transistors' drift that were built on like calculations have missed their tests against measurements.", "cell": {"name": "cell 3", "atoms": "In50 Sn10 O95", "side_Å": 12.69, "film's_density_g/cm³": 6.92, "defects_per_cm³": "5e+20"}, "search": "426 relaxations and 363 tried hops (3 of them in the last stage) gave 276 minima and 286 saddles that were kept. Of those, 5 sites and 14 tops were converged at 540 eV and kept, which in r²SCAN at 300 °C have 100% of the defect's time and 56% of the resistance. The main ones are given.", "lowest_sites": [{"site": "O 109 (In3)", "hydrogen": [{"nearest_O_Å": 0.973, "next_O_Å": 2.23, "between_those_O_Å": 2.84, "nearest_O's_metals": "In at 2.16 Å (6 O), In at 2.27 Å (6 O), In at 2.39 Å (6 O)", "Bader_charge_e": 0.58}], "film's_change": {"furthest_move": "O by 0.23 Å"}, "over_the_lowest_eV": {"r²SCAN": 0.0, "HSE06": 0.0, "DD-PBE0": 0.0, "HISS": 0.0, "HSE06, relaxed": 0.0}, "share_of_the_defect's_time_in_r²SCAN": {"100 °C": "89%", "400 °C": "64%"}}, {"site": "O 74 (In3)", "hydrogen": [{"nearest_O_Å": 0.991, "next_O_Å": 1.77, "between_those_O_Å": 2.72, "nearest_O's_metals": "In at 2.10 Å (6 O), In at 2.10 Å (5 O)", "Bader_charge_e": 0.62}], "film's_change": {"furthest_move": "O by 0.86 Å", "move_over_0.5_Å": "2 O", "bonds_broken": "1 In–O"}, "over_the_lowest_eV": {"r²SCAN": 0.1, "HSE06": 0.08, "DD-PBE0": 0.08, "HISS": 0.09, "HSE06, relaxed": 0.07}, "share_of_the_defect's_time_in_r²SCAN": {"100 °C": "9%", "400 °C": "22%"}}], "lowest_way_across_in_r²SCAN": {"steps": 15, "sites": "O 105 (In4), O 113 (In4), O 112 (In4), O 124 (In4), O 109 (In3), O 74 (In3), O 135 (In4), O 105 (In4)"}, "limiting_steps": [{"step": "the proton moves to another O", "top": "a saddle", "sites": ["In2Sn", "In4"], "H_moves_Å": 1.76, "film's_change": {"furthest_move": "O by 0.42 Å", "bonds_broken": "1 In–O"}, "hydrogen": [{"nearest_O_Å": 1.206, "next_O_Å": 1.27, "between_those_O_Å": 2.39, "nearest_O's_metals": "Sn at 2.14 Å (5 O), In at 2.16 Å (6 O), In at 2.23 Å (6 O)", "Bader_charge_e": 0.6}], "atoms_within_3.5_Å_of_the_moving_H_xyz": "H 0.00 0.00 0.00; O -0.80 -0.10 0.90; O 1.16 -0.21 -0.47; In 1.05 -1.27 1.36; In 0.50 -1.66 -1.92; In -1.26 1.99 1.19; O 0.39 2.59 -0.40; O -0.15 0.02 -2.89; O -2.78 -0.71 -0.81; In 2.47 1.68 -0.09; O 1.84 0.47 2.43; Sn -2.79 -0.83 1.17; In 0.21 2.05 -2.65; O -1.09 -2.85 -1.57; O 0.53 -3.34 0.82", "imaginary_wavenumber_cm⁻¹": 1103, "over_the_lowest_site_eV": {"r²SCAN": 1.49, "HSE06": 1.52, "DD-PBE0": 1.52, "HISS": 1.66, "HSE06, relaxed": 1.49}, "prefactor_from_r²SCAN's_lowest_site_THz": {"100 °C": 7200.0, "200 °C": 2400.0, "300 °C": 1300.0, "400 °C": 830.0}, "share_of_the_network's_resistance_in_r²SCAN": {"100 °C": "14%", "400 °C": "6%"}}, {"step": "the proton turns on its O", "top": "a saddle", "sites": ["In4"], "H_moves_Å": 1.98, "film's_change": {"furthest_move": "In by 0.84 Å", "move_over_0.5_Å": "1 In and 1 O", "bonds_broken": "3 In–O", "bonds_made": "1 In–O"}, "hydrogen": [{"nearest_O_Å": 0.966, "next_O_Å": 2.23, "between_those_O_Å": 2.87, "nearest_O's_metals": "In at 2.17 Å (5 O), In at 2.18 Å (6 O), In at 2.39 Å (6 O)", "Bader_charge_e": 0.52}], "atoms_within_3.5_Å_of_the_moving_H_xyz": "H 0.00 0.00 0.00; O 0.71 -0.65 0.02; O 0.24 2.01 -0.94; In 1.78 0.61 -1.39; In -0.29 -1.03 2.15; In -1.83 1.40 -0.89; O 1.02 0.71 2.19; In 0.03 -2.38 -1.12; O -2.29 -0.68 -1.19; O -2.13 0.07 1.74; O 0.43 -0.44 -2.70; O -1.13 -2.48 0.71; In 1.07 2.71 0.99; O -1.44 2.76 0.93; O 2.83 1.68 0.23; In -3.08 -1.56 0.56", "imaginary_wavenumber_cm⁻¹": 64, "over_the_lowest_site_eV": {"r²SCAN": 1.36, "HSE06": 1.39, "DD-PBE0": 1.39, "HISS": 1.44, "HSE06, relaxed": 1.37}, "prefactor_from_r²SCAN's_lowest_site_THz": {"100 °C": 110.0, "200 °C": 110.0, "300 °C": 110.0, "400 °C": 110.0}, "share_of_the_network's_resistance_in_r²SCAN": {"100 °C": "10%", "400 °C": "3%"}}, {"step": "the proton turns on its O", "top": "a saddle", "sites": ["In2Sn"], "H_moves_Å": 1.3, "film's_change": {"furthest_move": "O by 0.49 Å", "bonds_broken": "1 In–O", "bonds_made": "1 Sn–O"}, "hydrogen": [{"nearest_O_Å": 0.96, "next_O_Å": 2.05, "between_those_O_Å": 2.64, "nearest_O's_metals": "Sn at 2.00 Å (6 O), In at 2.16 Å (6 O)", "Bader_charge_e": 0.6}], "atoms_within_3.5_Å_of_the_moving_H_xyz": "H 0.00 0.00 0.00; O -0.09 0.35 -0.89; O -0.13 1.30 1.57; O 1.69 -1.30 0.84; In 0.39 -0.57 2.31; Sn -1.89 0.29 -1.75; In 1.46 -0.13 -2.31; O 2.46 1.21 -0.73; Sn 1.41 2.32 0.84; O -1.76 -1.14 2.03; O -3.01 0.58 0.03; O 1.26 -2.35 -1.92; O -0.58 -0.53 -3.21; O -2.43 -1.70 -1.53; In -2.40 1.10 2.09", "imaginary_wavenumber_cm⁻¹": 498, "over_the_lowest_site_eV": {"r²SCAN": 1.49, "HSE06": 1.5, "DD-PBE0": 1.5, "HISS": 1.52, "HSE06, relaxed": 1.49}, "prefactor_from_r²SCAN's_lowest_site_THz": {"100 °C": 180.0, "200 °C": 160.0, "300 °C": 150.0, "400 °C": 140.0}, "share_of_the_network's_resistance_in_r²SCAN": {"100 °C": "6%", "400 °C": "9%"}}, {"step": "the proton turns on its O", "top": "a saddle", "sites": ["In4"], "H_moves_Å": 1.37, "film's_change": {"furthest_move": "In by 1.28 Å", "move_over_0.5_Å": "1 In and 2 O", "bonds_broken": "4 In–O", "bonds_made": "5 In–O"}, "hydrogen": [{"nearest_O_Å": 0.99, "next_O_Å": 1.67, "between_those_O_Å": 2.59, "nearest_O's_metals": "In at 2.13 Å (7 O), In at 2.17 Å (6 O), In at 2.24 Å (6 O)", "Bader_charge_e": 0.58}], "atoms_within_3.5_Å_of_the_moving_H_xyz": "H 0.00 0.00 0.00; O 0.31 -0.93 0.16; O 0.06 1.47 -0.79; In 1.96 -0.33 -1.07; In -2.02 0.95 -0.77; O 0.85 0.25 2.34; In 0.89 2.25 1.06; In -0.51 -1.46 2.17; In -0.50 -2.39 -1.22; O 0.17 -0.88 -2.64; O 2.67 1.20 0.37; O -2.48 -1.17 -1.17; O -2.38 -0.39 1.79; O -1.69 2.31 1.03; O -1.35 -2.92 0.72; O 1.70 -2.56 -1.56", "imaginary_wavenumber_cm⁻¹": 61, "over_the_lowest_site_eV": {"r²SCAN": 1.42, "HSE06": 1.43, "DD-PBE0": 1.43, "HISS": 1.49, "HSE06, relaxed": 1.4}, "prefactor_from_r²SCAN's_lowest_site_THz": {"100 °C": 30.0, "200 °C": 28.0, "300 °C": 27.0, "400 °C": 25.0}, "share_of_the_network's_resistance_in_r²SCAN": {"100 °C": "2%", "400 °C": "2%"}, "sets_the_barrier_in": ["r²SCAN", "HSE06", "DD-PBE0", "HISS", "HSE06, relaxed"]}], "long-range_barrier_eV": {"r²SCAN": 1.42, "HSE06": 1.43, "DD-PBE0": 1.43, "HISS": 1.49, "HSE06, relaxed": 1.4}, "its_range_across_methods": {"eV": 0.09, "percent_of_their_mean": 6}, "that_barrier_plus_the_lowest_site's_formation_energy_eV": {"r²SCAN": -0.43, "HSE06": -0.32, "DD-PBE0": -0.04, "HISS": 0.07, "HSE06, relaxed": -0.29}, "level_(+1/−1)_between_the_lowest_forms,_with_H⁻_alone_at_−1,_from_the_conduction_edge_eV": {"r²SCAN": 1.46, "HSE06": 1.4, "DD-PBE0": 1.12, "HISS": 0.99, "HSE06, relaxed": 1.35}, "that_level_with_the_lower_of_H⁻_and_a_hydroxyl_beside_two_trapped_electrons_eV": {"r²SCAN": 0.99, "HSE06": 0.85, "DD-PBE0": 0.58, "HISS": 0.38, "HSE06, relaxed": 0.81}, "methods_agree_on_that_one's_sign": true, "diffusivity": {"100 °C": {"log10_of_D_in_cm²/s": {"r²SCAN": -18.7, "HSE06": -19.2, "DD-PBE0": -19.2, "HISS": -20.4, "HSE06, relaxed": -18.9}, "range_in_decades": 1.7, "log10_of_D_at_the_edge": "the same", "proton's_over_deuteron's_in_r²SCAN": 2.3}, "200 °C": {"log10_of_D_in_cm²/s": {"r²SCAN": -14.9, "HSE06": -15.2, "DD-PBE0": -15.2, "HISS": -16.2, "HSE06, relaxed": -15.0}, "range_in_decades": 1.3, "log10_of_D_at_the_edge": "the same", "proton's_over_deuteron's_in_r²SCAN": 1.8}, "300 °C": {"log10_of_D_in_cm²/s": {"r²SCAN": -12.4, "HSE06": -12.7, "DD-PBE0": -12.7, "HISS": -13.4, "HSE06, relaxed": -12.5}, "range_in_decades": 1.0, "log10_of_D_at_the_edge": "the same", "proton's_over_deuteron's_in_r²SCAN": 1.6}, "400 °C": {"log10_of_D_in_cm²/s": {"r²SCAN": -10.7, "HSE06": -10.9, "DD-PBE0": -10.9, "HISS": -11.5, "HSE06, relaxed": -10.8}, "range_in_decades": 0.8, "log10_of_D_at_the_edge": "the same", "proton's_over_deuteron's_in_r²SCAN": 1.5}}, "Arrhenius_fit_of_D": {"activation_energy_eV": {"r²SCAN": 1.34, "HSE06": 1.38, "DD-PBE0": 1.38, "HISS": 1.48, "HSE06, relaxed": 1.36}, "log10_of_D0_in_cm²/s": {"r²SCAN": -0.6, "HSE06": -0.5, "DD-PBE0": -0.5, "HISS": -0.4, "HSE06, relaxed": -0.6}}, "notes": ["The defect was undone at 24 minima of charge +1, and the film gained under 0.05 eV at each."], "run_times": ["rough r²SCAN relaxations of a search, in our DFT code, 30 runs (155 atoms): 35 to 338 s each on 4 vCPUs (AMD EPYC, AMD EPYC 9755, Intel Xeon).", "rough r²SCAN searches for saddles, from guesses or nudged elastic bands, with their descents, in our DFT code, 360 runs (156 atoms): 99 to 4,338 s each on 4 vCPUs (AMD EPYC, AMD EPYC 9755, Intel Xeon).", "r²SCAN relaxation and single point, in our DFT code, 5 runs (156 atoms): 250 to 318 s each on 8 vCPUs (AMD EPYC 9755).", "single points in HSE06, DD-PBE0, HISS, with the search for lower states, in our DFT code, 19 runs (156 atoms): 35 to 78 s each on one H100.", "HSE06 relaxation and single point, in our DFT code, 5 runs (156 atoms): 23 to 41 s each on one H100.", "the whole cell's rough r²SCAN force constants, by finite differences, in our DFT code, 19 runs (156 atoms): 104 to 204 s each on one H100.", "r²SCAN saddle search and single point, in our DFT code, 14 runs (156 atoms): 198 to 330 s each on 8 vCPUs (AMD EPYC, AMD EPYC 9755).", "HSE06 saddle search and single point, in our DFT code, 14 runs (156 atoms): 28 to 58 s each on one H100.", "the molecule H₂ in each method, in our DFT code (2 atoms): 97 s on 8 vCPUs (AMD EPYC)."]}